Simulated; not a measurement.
{"formula": "Zr2CuSb", "space_group": "P2_1/m", "property": "orbital make-up of the electronic states", "method": {"name": "r²SCAN, with Löwdin's projections of the states", "program": "our DFT code", "known_error": "In our tests on 61 crystals, our DFT code and VASP agreed within 0.05 eV on a centre and 1 point on a share nine times in ten, but another choice of orbitals often changes a share by 10 to 60% of itself, and typically moves a centre by 0.1 eV, or by 0.3 for an early metal's d and 0.7 for a metal's p."}, "notes": ["Our DFT code projects the states on free atoms' orbitals, made orthogonal by Löwdin's method, and our own script averages over energy, so counts and shares are approximate.", "A shell's centre is the mean energy of the middle 80% of its filled states, over all its element's atoms, and its marks are the means around their 10% and 90% points. Its count includes its share of the bonds, so a formally empty shell has one too.", "Energies are from the Fermi level, and states are counted down to −12 eV, or −17 for Zr 4d, Sb 5s and Sb 5p. A shell may have gaps between its marks, so its centre is a mean and needn't be a level. Weight in a distant band can pull a mark far out, and the centre too.", "Densities of states are of both spins, and are converged to about 5%, except beside narrow peaks and in dips. Those at the Fermi level are averaged over about 0.1 eV, so beside a steep edge they take in its tail.", "The rest of the states lies in shells that aren't named, such as most elements' outer s, or in no orbital, as between the atoms. Most metals' empty p shells aren't projected on, so their neighbours' counts and shares take in part of that weight.", "These states are calculated without spin–orbit coupling, which would split Sb 5p."], "structure": {"cell": {"a": 5.622, "b": 3.892, "c": 7.893, "beta": 110.84}, "sites": [["Zr", "2e", 0.1879, 0.25, 0.437], ["Zr", "2e", 0.2149, 0.25, 0.9174], ["Cu", "2e", 0.6658, 0.25, 0.289], ["Sb", "2e", 0.6574, 0.25, 0.7847]], "relaxed_in": "r²SCAN", "starting_structure": "a calculated one from the Alexandria database"}, "values": {"filled_shells": {"Zr 4d": {"electrons_per_atom": 3.2, "centre_eV": -1.76, "lower_mark_eV": -5.1, "upper_mark_eV": -0.2}, "Cu 3d": {"electrons_per_atom": 9.6, "centre_eV": -3.46, "lower_mark_eV": -4.2, "upper_mark_eV": -2.5}, "Sb 5s": {"electrons_per_atom": 1.5, "centre_eV": -10.42, "lower_mark_eV": -11.1, "upper_mark_eV": -6.7}, "Sb 5p": {"electrons_per_atom": 3.8, "centre_eV": -3.7, "lower_mark_eV": -5.6, "upper_mark_eV": -1.5}}, "states_at_the_fermi_level_per_eV_per_atom": 0.71, "mean_states_per_eV_per_atom_in_ranges_from_the_fermi_level": {"−1.5 to 0 eV": 0.75, "−0.3 to 0 eV": 0.83, "0 to 0.3 eV": 0.64, "0 to 1.5 eV": 0.49}, "shares_at_the_fermi_level_percent": {"Zr 4d": 82, "Cu 3d": 6, "Sb 5p": 3, "the rest": 9}, "states_at_the_fermi_level_per_eV_per_atom_of_its_element": {"Zr 4d": 1.16, "Cu 3d": 0.17, "Sb 5s": 0.009, "Sb 5p": 0.08}}, "ground_state": {"method": "r²SCAN", "program": "our DFT code", "energy_above_hull_meV_per_atom": 71, "magnetic_order": "none"}, "notes_on_the_results": {"notes": ["Within 1.5 eV of the Fermi level the density of states, per eV and atom and averaged over about 0.1 eV, is highest (1.13) at −0.70 eV. It stays above half of that from −1.08 to +0.28 eV. Within 1.5 eV of the Fermi level it is lowest (0.28) at −1.25 eV."]}, "run_times": {"this_property": ["Our DFT code, r²SCAN single point with density of states (8 atoms, 315 k-points, 1,989-point k-mesh for the density of states): 28 s on 16 vCPUs (AMD EPYC)."]}}